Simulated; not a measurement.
{"formula": "RbAgPu2S4", "space_group": "Cmcm", "property": "effective masses", "method": {"name": "r²SCAN+rVV10 without spin–orbit coupling or phonons, as the bare bands' conductivity masses, averaged over each edge's carriers at 300 K", "program": "The DFT code and BoltzTraP2 26.3.1", "known_error": "We have no test on magnets or on bands as narrow as its electrons', whose masses depend strongly on the functional, and whose real carriers often hop as small polarons."}, "notes": ["A carrier's mass is the harmonic mean over directions.", "The distance to the next band is the least at one k-point, among the states within 0.1 eV of the edge.", "A density-of-states mass is that of one band with both spins which would hold as many carriers.", "The moments are held in their order, which a real crystal may have lost at 300 K. Another order, even of nearly the same energy, can halve or double a heavy mass.", "In reality an actinide's 5f bands are much changed by spin–orbit coupling and by correlation, which are left out, so the figures for any edge that is made of them are only a rough guide.", "Coordinates of k are in the reciprocal axes of the conventional cell.", "The remaining notes are on the crystal's structure and ground state.", "A partly filled 5f shell has several states in r²SCAN, and a calculation can end in one that is up to 0.1 eV per atom above the lowest, with another gap and another ranking of the magnetic orders.", "r²SCAN puts the filled 5f levels of plutonium too high and the empty ones too low, so the real gap may be much wider than r²SCAN's.", "The ground state's two gaps alone don't show whether spin–orbit coupling has inverted the bands.", "r²SCAN+rVV10 can choose the wrong magnetic order, or give one to a crystal that really has none."], "caution": "Some of these results are doubtful; see the notes after them.", "values": {"electron_mass_mₑ": 4.8, "electron_masses_by_direction_mₑ": {"along a": 2.8, "along c": 7.2, "along b": 8.0}, "electron_density_of_states_mass_mₑ": 3.7, "effective_density_of_conduction_states_at_300_K_per_cm3": 1.8e+20, "conduction_bottom_at": "near k = (0, 1, 0.17)", "distance_to_the_next_conduction_band_of_its_spin_eV": 0.0, "distance_to_the_conduction_bottom_of_the_other_spin_eV": 0.95, "hole_mass_mₑ": 0.64, "hole_masses_by_direction_mₑ": {"along b": 0.56, "along c": 0.62, "along a": 0.77}, "hole_density_of_states_mass_mₑ": 0.36, "effective_density_of_valence_states_at_300_K_per_cm3": 5.4e+18, "valence_top_at": "Γ", "distance_to_the_next_valence_band_of_its_spin_eV": 0.23, "distance_to_the_valence_top_of_the_other_spin_eV": 1.37}, "structure": {"cell": {"a": 4.122, "b": 13.923, "c": 14.135}, "sites": [["Rb", "4c", 0, 0.1163, 0.25], ["Ag", "4c", 0, 0.8389, 0.25], ["Pu", "8f", 0, 0.37, 0.062], ["S", "4a", 0, 0, 0], ["S", "4c", 0, 0.4408, 0.25], ["S", "8f", 0, 0.2594, 0.6023]], "relaxed_in": "r²SCAN+rVV10", "starting_structure": "a calculated one from the Alexandria database"}, "ground_state": {"method": "r²SCAN+rVV10", "program": "dft", "energy_above_hull_meV_per_atom": 14, "magnetic_order": "ferromagnetic", "kind_of_order_is_decided_in_this_method": false}, "notes_on_the_results": {"notes": ["Spin–orbit coupling, which is left out, takes much of r²SCAN+rVV10's gap, so the real masses may be far from these, and even several times lighter.", "The gap of these bands, 0.10 eV, is well under HSE06's, 1.12, so their edges may be other states than the real ones, or have other shapes.", "The remaining notes are on the crystal's structure and ground state.", "The ground state's moments on plutonium are the spins alone, without the orbital moments that spin–orbit coupling brings. The real moments on plutonium, and their order, may be quite different, or they may vanish.", "The magnetic order is undecided, since the lowest states are too close to rank with confidence.", "The gap depends on the order: in r²SCAN+rVV10 and on the same k-points, another state, with opposed spins and no net moment, has a gap that is 0.42 eV wider."]}, "run_times": {"this_property": ["r²SCAN+rVV10 single point with band energies, 7 runs (16 atoms, 96 k-points, spin-polarised): from 48 s (bands at 1 k-point) to 6.5 min (bands at 320 k-points) on 16 vCPUs, summing to 22 min.", "BoltzTraP2, band interpolation and Boltzmann transport (16 atoms, 12 bands, 538 irreducible k-points): 24 s on 4 vCPUs (AMD EPYC).", "Together these used 6.0 vCPU-hours."]}}